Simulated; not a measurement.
{"step": "CHCHCHCHCHCHCCH* → CHCHCHCHCHCHCC* + H*", "face": "Cu(111)", "about": "Part of a network of reactions for the thermal atomic layer deposition of Cu on itself. The slab was cut from the crystal at rev-vdW-DF2's lattice (a = 3.608 Å), and is 6.2 Å thick, with its lowest 50% of atoms held. In rev-vdW-DF2's tests of this slab with Cl, CO and an adatom, a finer k-mesh than the energies' moved an energy of adsorption by up to 0.02 eV (1.4%), a wider cell (where the site was the same) by 0.03 eV (2.2%), and more held layers by 0.04 eV (3.0%), where the percentages are of those energies' mean size.", "method": "Plane-wave PAW DFT in our DFT code. rev-vdW-DF2 made the structures and vibrations, from starts that learned potentials proposed, and r²SCAN+rVV10, optB88-vdW and RPBE are single points on those structures. optB88-vdW is close kin to rev-vdW-DF2, so their agreement shows little, and RPBE has no dispersion, so it binds large fragments too weakly. A star marks what is adsorbed. Each fragment is alone in its cell on a clean face, where a film that grows is crowded and rough. Energies are electronic, with no zero-point energy unless they say so. The slab is Cu64, with its lowest 32 atoms held, in a cell of 0.90 nm² by 22.5 Å, with a dipole correction. Its k-mesh is 2×2 shifted for structures and 4×4 shifted for energies, which are extrapolated from a Gaussian smearing of 0.2 eV. Each energy had a search for lower electronic states. rev-vdW-DF2's also tested for a magnet, and the other methods have spin only where it found one. Wavenumbers are with the slab held still, so by the reduced mass the stretch of a bond to one of its atoms is too low, by up to about half where that atom is much the lighter. Reactants and products are each at their lowest found, and apart, from runs that aren't among those timed here. Atoms count as bonded within 1.22 times the sum of their covalent radii plus 0.1 Å, and hollows of different stacking aren't told apart.", "search": "The learned potential PET-MAD began 18 scans and 40 guesses with the bonds half made, and refined the lowest, which it also tried at 24 other places. Another learned potential climbed from 32 copies of the lowest tops. DFT tried 1 of the lowest paths, and a lower one may exist. Moves between sites and conformers are taken to be faster than the step. One calculator jumped between all these structures, which is the likely cause of any warning on its trajectory's energy.", "known_errors": ["Against 15 barriers of small molecules on Ru, Rh, Ir and NiAl, derived from measurements (three are those of functionals that match molecular beams, one of them RPBE), the mean absolute error was 0.41 eV (46% of the mean size) in rev-vdW-DF2, 0.50 (55%) in r²SCAN+rVV10, 0.35 (39%) in optB88-vdW and 0.16 (18%) in RPBE. On average rev-vdW-DF2 put the 7 from the gas 0.56 eV (77%) too low, the 5 splittings on the surface 0.29 eV (31%) too low and the 3 recombinations 0.28 eV (22%) too high. In rev-vdW-DF2, 29 differences between them of over 0.2 eV (0.87 on average) were 58% off, and 86% had the right sign. So rev-vdW-DF2 missed our pass mark (0.2 eV and 25%, with differences under 50% off and 85% right in sign). RPBE met it. Trends between faces are barely tested. No measured case had a halogen, a precursor or a large ligand, or was on Mo or a silicide.", "A random 162 steps were searched again on PET-MAD alone, about three times as hard and from another seed. In rev-vdW-DF2 its top was over 0.1 eV lower (about 14% of a typical barrier) in 24, and that much higher in 11. Only 10 of the lower ones were converged saddles that lead to the products, and those were at most 0.5 eV lower.", "As a test of the program alone, VASP made r²SCAN+rVV10 single points on the same structures for 1099 steps of smaller fragments without spin. Its barriers differed from our DFT code's by a mean 0.004 eV (0.6% of their mean size), and by at most 0.03."], "outcome": "The top is a saddle that was converged on DFT's forces, with a negative curvature along its mode. DFT relaxations from its two sides gave the structures before and after it. Those could stop at 0.05 eV/Å, so either may be a shelf and no true minimum.", "top_above_the_reactants_eV": {"rev-vdW-DF2": 1.36, "r²SCAN+rVV10": 1.38, "optB88-vdW": 1.38, "RPBE": 1.43, "range": "0.07 eV, 5% of their mean size (0.02 eV without RPBE)"}, "reaction_energy_eV": {"rev-vdW-DF2": 0.28, "r²SCAN+rVV10": 0.13, "optB88-vdW": 0.27, "RPBE": 0.38, "range": "0.25 eV, 94% of their mean size (0.15 eV without RPBE)", "signs": "agree"}, "rates": {"about": "By transition-state theory, at kT/h over the highest in free energy of the top and the two sides, with no tunnelling, diffusion or count of equivalent paths. Where two fragments meet, a constant is per site, and is to be multiplied by both coverages. The adsorbate's atoms vibrate harmonically on a rigid slab, with imaginary modes and those under 50 cm⁻¹ raised to that, which understates the entropy of what is loosely bound.", "°C": [200, 300, 400], "forward": {"rev-vdW-DF2_zero_point_change_to_the_top_eV": -0.17, "rev-vdW-DF2_prefactor_over_the_top_at_300_°C_per_s": "2.5e+13", "log10_rate_constant_per_s": {"rev-vdW-DF2": [0.6, 2.9, 4.5], "r²SCAN+rVV10": [0.4, 2.8, 4.4], "optB88-vdW": [0.4, 2.8, 4.4], "RPBE": [-0.1, 2.3, 4.0], "range": [0.7, 0.6, 0.5], "range_without_RPBE": [0.2, 0.1, 0.1]}}, "backward": {"rev-vdW-DF2_zero_point_change_to_the_top_eV": -0.08, "rev-vdW-DF2_prefactor_over_the_top_at_300_°C_per_s": "2.7e+13", "log10_rate_constant_per_s": {"rev-vdW-DF2": [2.6, 4.6, 5.9], "r²SCAN+rVV10": [0.9, 3.1, 4.7], "optB88-vdW": [2.4, 4.4, 5.8], "RPBE": [3.0, 4.9, 6.2], "range": [2.1, 1.8, 1.5], "range_without_RPBE": [1.7, 1.5, 1.2]}}}, "in_rev-vdW-DF2": {"apart": {"CHCHCHCHCHCHCCH*": "C to 3 Cu (×3); C to 1 Cu (×3)", "CHCHCHCHCHCHCC*": "C to 3 Cu (×2); C to 1 Cu (×5)", "H*": "H to 3 Cu"}, "along_the_path": {"before": {"eV_against_the_top_on_the_structures_mesh": -1.41, "parting_C1–H2_Å": 1.1, "bonded": "C to 3 Cu (×3); C to 1 Cu (×3)"}, "top": {"eV_against_the_top_on_the_structures_mesh": 0.0, "parting_C1–H2_Å": 1.55, "bonded": "C to 3 Cu (×2); H to 1 Cu; C to 1 Cu (×4)"}, "after": {"eV_against_the_top_on_the_structures_mesh": -0.97, "parting_C1–H2_Å": 2.81, "bonded": "C to 3 Cu (×2); H to 3 Cu; C to 1 Cu (×3)"}}, "at_the_top": {"bonds_to_the_slab_Å": {"C1–Cu(s)": [1.94, 2.11, 2.12], "H2–Cu(s)": [1.63], "C3–Cu(s)": [2.26], "C8–Cu(s)": [2.21], "C10–Cu(s)": [2.34], "C12–Cu(s)": [2.22], "C14–Cu(s)": [1.99, 2.15, 2.2]}, "own_bonds_Å": {"C1–C3": 1.28, "C3–C4": 1.4, "C4–C6": 1.4, "C6–C8": 1.43, "C8–C10": 1.41, "C10–C12": 1.45, "C12–C14": 1.41}, "bader_charge_e": -1.15, "bader_charges_e": {"C1": -0.35, "C3": -0.32, "C4": 0.0, "C6": -0.05, "C8": -0.1, "C10": -0.09, "C12": -0.08, "C14": -0.39}, "work_function_eV": {"clean": 5.02, "with_it": 4.12}, "d_band_centre_of_the_bonded_atoms_when_clean_eV": -2.44, "largest_move_of_a_slab_atom_Å": 0.16, "wavenumbers_cm-1": "1183i 78 91 128 161 203 210 237 251 300 304 327 344 372 430 443 461 633 662 702 714 808 828 863 893 955 981 1092 1125 1178 1204 1230 1246 1353 1365 1383 1415 1478 1797 2823 2980 3024 3033 3044 3057", "structure_Å": "C1 0.00 0.00 1.39; H2 -0.63 -1.41 1.36; C3 1.10 0.32 1.97; C4 2.23 1.02 2.42; H5 3.11 0.46 2.75; C6 2.27 2.43 2.46; H7 3.21 2.90 2.74; C8 1.13 3.25 2.22; H9 0.14 2.77 2.22; C10 1.15 4.66 2.25; H11 2.08 5.15 2.56; C12 -0.05 5.47 2.22; H13 -0.02 6.34 2.89; C14 -1.24 5.16 1.56; H15 -2.10 5.70 2.01; Cu(s) 1.40 -0.63 -0.05; Cu(s) -0.07 1.57 -0.03; Cu(s) -1.32 -0.63 0.11; Cu(s) 1.34 3.79 0.08; Cu(s) 0.04 6.07 0.09; Cu(s) -1.33 3.78 0.12; Cu(s) -2.52 6.01 -0.02"}}, "run_times": ["a search for a fragment's poses with the learned potential PET-MAD (79 atoms): 672 s on 16 vCPUs (AMD EPYC).", "a search for a step's saddles with the learned potential PET-MAD (79 atoms): 919 s on 16 vCPUs (AMD EPYC).", "rev-vdW-DF2 search for a saddle and its ends in our DFT code, with the learned potential PET-MAD choosing the steps (79 atoms): 397 s on 16 vCPUs (AMD EPYC).", "rev-vdW-DF2 relaxation of a slab in our DFT code (64 atoms): 33 s on 16 vCPUs (AMD EPYC).", "rev-vdW-DF2 single point on a slab in our DFT code, with a search for lower electronic states, 3 runs (64 to 79 atoms): 61 to 410 s each on 16 vCPUs (AMD EPYC, Intel Xeon).", "r²SCAN+rVV10 single point on a slab in our DFT code, with a search for lower electronic states, 2 runs (64 to 79 atoms): 156 to 255 s each on 16 vCPUs (AMD EPYC).", "optB88-vdW single point on a slab in our DFT code, with a search for lower electronic states, 2 runs (64 to 79 atoms): 51 to 172 s each on 16 vCPUs (AMD EPYC, Intel Xeon).", "RPBE single point on a slab in our DFT code, with a search for lower electronic states, 2 runs (64 to 79 atoms): 42 to 96 s each on 16 vCPUs (AMD EPYC, Intel Xeon).", "searches for saddles and their ends with a learned potential, and not DFT (79 atoms): 19 s on one shared H100.", "rev-vdW-DF2 force constants of an adsorbate by finite differences in our DFT code, 3 runs (79 atoms): 767 to 1,558 s each on 16 vCPUs (Intel Xeon)."]}